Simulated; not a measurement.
{"material": "amorphous As₄₀Se₆₀", "family": "infrared chalcogenide glasses", "design": {"base": "As", "second": "Se", "second_percent": 60, "third": null, "third_percent": 0, "fourth": null, "fourth_percent": 0}, "nominal_atomic_percent": {"As": 40.0, "Se": 60.0}, "method": "One cell of this glass, which learned potentials quenched from the melt and DFT then relaxed. One cell's values scatter about the glass's. The melts were cooled under a load, which was chosen to bring six trial glasses near their measured densities. So fast a quench leaves more disorder than a real glass has, and the composition may really crystallise or unmix. VASP then calculated the cells in r²SCAN+rVV10 at one k-point, without spin. A cell counts as relaxed if no force is over 0.15 eV/Å. A learned potential proposes how the ions follow a strain or a field, and directions in which it slides are pinned. That can leave one cell's modulus a fifth too high. The moduli are Voigt's averages, an upper bound. Neighbours are counted within 0.4 Å of the sum of their covalent radii but not across four-membered rings, and their means are over the atoms. The mean bond length averages each kind of bond's median. The formation energy is from the elements' crystals and molecules, whose runs had their own cutoff and k-meshes, with no correction. The electrons' responses are plain r²SCAN's. The spectrum is of independent electrons on a finer mesh, with the empty bands raised by HSE06's shift. Tauc's line is fitted where α is 100,000 to 400,000 per cm. The index is at 1550 nm, from that spectrum alone. The index leaves out the defects' absorption, below the Tauc gap or under 0.25 eV in r²SCAN. A nearly gapless cell's index can be a fifth from the others'.", "check_against_measurements": {"summary": "Against measurements on chalcogenide films and glasses, this method's mean error, and its root-mean-square error in a change, were: density 3% low and 4% (32 cases, and 1 with no value); Young's modulus 14% low and 20% (32 cases); index 7% high and 11% (18 cases); dielectric constant κ 4% high and 24% (8 cases, and 2 with no value); Tauc gap 22% low and 29% (27 cases). Over amorphous materials of all sorts, they were 1% high and 2% for 50 bond lengths, and 1% high and 13% for 53 coordination numbers. Between like materials the Tauc gap did no better than predicting no change. There were too few cases to judge dielectric constant κ. No formation energy or thermal conductivity was compared.", "properties": {"density": {"bar": "met", "least_change_taken_as_resolved": "10%"}, "Young's modulus": {"bar": "missed, with an error in a change of 20%, against a bar of 13% and 44% for predicting no change", "least_change_taken_as_resolved": "22%"}, "refractive index": {"bar": "missed, with an error in a change of 11%, against a bar of 3.5% and 22% for predicting no change", "least_change_taken_as_resolved": "13%"}, "mean bond length": {"bar": "missed, with an error in a change of 2.7% among films, against a bar of 2% and 22% for predicting no change", "least_change_taken_as_resolved": "4%"}, "mean coordination number": {"bar": "missed, with an error in a change of 13% (15% among films), against a bar of 10% and 69% for predicting no change", "least_change_taken_as_resolved": "17%"}}, "failed": {"Tauc gap, between like materials": "an error in a change of 29%, against a bar of 9% and 24% for predicting no change"}}, "atoms_in_the_cell": {"As": 40, "Se": 60}, "density_g_per_cm3": 4.487, "youngs_modulus_gpa": 14.786, "mean_coordination": 2.4, "mean_bond_length_angstrom": 2.426, "formation_energy_ev_per_atom": -0.036, "bulk_modulus_gpa": 13.965, "shear_modulus_gpa": 5.586, "failures": [], "structure_from_the_learned_potential": {"cubic_cell_side_angstrom": 14.145, "positions_angstrom": {"As": [[3.745, 9.433, 12.303], [1.018, 11.816, 6.397], [1.724, 6.23, 7.219], [4.381, 11.993, 1.467], [5.791, 7.264, 0.419], [3.079, 0.495, 6.273], [4.531, 4.319, 1.971], [9.713, 5.095, 11.858], [11.719, 13.288, 1.026], [5.21, 7.648, 6.642], [7.11, 2.635, 0.2], [13.565, 3.586, 6.264], [7.997, 10.971, 11.325], [9.241, 0.152, 4.344], [11.603, 7.518, 13.182], [11.757, 10.957, 6.166], [1.006, 0.084, 12.283], [7.684, 12.823, 8.224], [10.034, 8.441, 5.057], [13.163, 5.774, 1.311], [3.678, 2.624, 12.332], [7.678, 11.655, 2.78], [10.759, 2.211, 8.538], [3.1, 6.915, 10.528], [11.452, 0.596, 5.371], [13.829, 0.287, 8.487], [8.051, 6.607, 2.814], [3.754, 8.794, 3.832], [1.52, 2.442, 3.504], [1.437, 8.585, 4.563], [4.87, 12.282, 9.991], [7.73, 4.623, 6.723], [10.13, 6.467, 8.626], [4.138, 12.023, 4.032], [8.165, 2.356, 10.797], [7.201, 3.364, 4.622], [1.706, 3.156, 9.649], [11.023, 9.413, 9.969], [11.476, 11.647, 12.44], [8.437, 0.567, 0.82]], "Se": [[13.635, 0.455, 1.693], [4.265, 6.584, 4.615], [5.521, 3.827, 6.268], [6.337, 10.85, 8.654], [6.176, 10.438, 1.306], [7.804, 1.398, 5.832], [4.169, 0.28, 4.115], [9.898, 2.735, 12.447], [0.965, 6.446, 9.508], [7.647, 4.735, 10.629], [12.791, 8.785, 11.545], [9.778, 1.657, 2.561], [10.803, 14.042, 7.582], [1.319, 3.298, 12.026], [11.571, 14.044, 12.884], [6.003, 12.04, 12.142], [13.009, 5.51, 13.059], [8.097, 6.426, 0.419], [0.854, 14.083, 5.542], [2.446, 10.544, 1.07], [11.106, 3.584, 6.588], [6.757, 13.851, 2.271], [5.877, 0.115, 8.972], [12.732, 11.224, 0.309], [9.11, 12.826, 10.213], [5.019, 2.049, 1.286], [2.523, 3.022, 5.584], [1.9, 0.724, 9.246], [10.955, 4.781, 1.3], [2.121, 4.31, 2.029], [9.329, 10.968, 13.389], [4.631, 6.088, 8.272], [9.366, 10.544, 6.096], [4.104, 3.287, 10.035], [7.543, 6.994, 6.317], [9.112, 8.757, 2.853], [13.372, 3.19, 3.896], [11.403, 5.057, 10.116], [0.972, 10.911, 4.122], [6.485, 1.509, 12.306], [3.554, 9.225, 9.893], [1.805, 8.644, 6.956], [12.226, 9.305, 4.486], [5.834, 8.065, 12.314], [1.998, 7.817, 12.614], [12.132, 12.62, 4.438], [1.377, 13.857, 0.529], [11.856, 8.087, 8.112], [9.99, 5.222, 3.398], [6.392, 11.478, 4.793], [13.408, 12.371, 9.782], [12.736, 8.142, 1.103], [12.814, 2.085, 9.786], [3.284, 11.943, 6.988], [0.969, 11.977, 11.352], [3.421, 0.177, 12.256], [2.941, 8.295, 1.598], [4.557, 5.29, 13.925], [13.621, 5.978, 6.206], [9.132, 7.929, 10.302]]}}, "structure_relaxed_by_dft": {"cubic_cell_side_angstrom": 14.199, "positions_angstrom": {"As": [[3.744, 9.492, 12.347], [1.235, 11.909, 6.391], [1.49, 6.184, 7.377], [4.221, 11.927, 1.512], [5.868, 7.259, 0.336], [3.041, 0.816, 6.28], [4.603, 4.395, 1.882], [9.74, 5.282, 11.647], [11.775, 13.509, 1.21], [5.086, 7.678, 6.778], [7.112, 2.648, 0.115], [13.468, 3.514, 6.331], [8.18, 11.201, 11.408], [9.276, 0.191, 4.256], [11.615, 7.512, 13.318], [11.876, 10.843, 6.07], [1.043, 14.192, 12.419], [7.757, 12.957, 8.301], [9.993, 8.323, 4.97], [13.222, 5.442, 0.989], [3.683, 2.53, 12.412], [7.628, 11.732, 2.707], [10.662, 1.911, 8.311], [3.284, 6.886, 10.488], [11.59, 0.44, 5.138], [13.803, 0.089, 8.521], [8.1, 6.595, 2.703], [3.747, 8.769, 3.929], [1.54, 2.573, 3.481], [1.395, 8.519, 4.606], [4.986, 12.31, 10.082], [7.839, 4.801, 6.882], [10.479, 6.843, 8.378], [4.325, 12.262, 4.352], [7.991, 2.66, 10.648], [7.31, 3.459, 4.809], [1.621, 3.094, 9.785], [11.182, 9.637, 10.167], [11.572, 11.79, 12.725], [8.44, 0.595, 0.74]], "Se": [[13.775, 0.545, 1.819], [4.29, 6.584, 4.71], [5.697, 3.855, 6.535], [6.509, 10.922, 8.759], [5.945, 10.343, 1.569], [7.993, 1.433, 5.909], [4.406, 0.466, 4.315], [9.84, 2.904, 12.205], [1.023, 6.489, 9.724], [7.494, 5.032, 10.712], [12.807, 9.015, 11.928], [9.652, 1.79, 2.516], [10.917, 13.871, 7.324], [1.279, 3.193, 12.161], [11.737, 0.004, 13.092], [6.134, 12.154, 12.218], [12.83, 5.394, 12.802], [8.142, 6.383, 0.309], [0.934, 14.115, 5.421], [2.324, 10.54, 1.197], [11.065, 3.256, 6.315], [6.691, 13.893, 2.101], [5.897, 0.131, 9.036], [12.615, 11.315, 0.652], [9.216, 13.117, 10.278], [5.033, 2.101, 1.235], [2.597, 3.114, 5.586], [1.785, 0.66, 9.338], [10.897, 4.729, 1.142], [2.182, 4.408, 2.017], [9.324, 11.189, 13.549], [4.479, 6.014, 8.36], [9.506, 10.329, 6.25], [4.049, 3.104, 10.083], [7.451, 7.191, 6.535], [9.059, 8.807, 2.786], [13.488, 3.448, 3.907], [11.26, 5.004, 9.744], [0.977, 10.886, 4.21], [6.46, 1.608, 12.207], [3.641, 9.221, 9.933], [1.626, 8.575, 7.0], [12.249, 9.071, 4.504], [5.922, 8.197, 12.348], [2.105, 7.883, 12.79], [12.017, 12.425, 4.229], [1.395, 13.851, 0.652], [12.304, 8.436, 8.408], [10.11, 5.305, 3.283], [6.582, 11.602, 4.883], [13.329, 12.348, 10.04], [13.023, 7.845, 1.07], [12.69, 1.918, 9.639], [3.601, 11.826, 6.688], [1.005, 11.967, 11.395], [3.467, 0.046, 12.367], [2.955, 8.288, 1.623], [4.55, 5.335, 13.887], [13.327, 5.893, 6.684], [9.313, 8.102, 10.125]]}}, "run_times": ["melt and quench on a learned NEP in LAMMPS, and an anneal on PET-MAD-S 1.6, 6 runs (100 atoms): 1,158 to 1,281 s each on 4 vCPUs (AMD EPYC).", "r²SCAN+rVV10 relaxation in VASP, 6 runs (100 atoms): 591 to 2,623 s each on 16 vCPUs (AMD EPYC, Intel Xeon).", "r²SCAN response to a field in VASP, 3 runs (100 atoms): 1,380 to 2,401 s each on 16 vCPUs (AMD EPYC, Intel Xeon).", "r²SCAN+rVV10 force constants in VASP, 3 runs (100 atoms): 415 to 450 s each on 16 vCPUs (AMD EPYC, Intel Xeon).", "r²SCAN+rVV10 elastic constants in VASP, 6 runs (100 atoms): 533 to 1,051 s each on 16 vCPUs (AMD EPYC, Intel Xeon).", "HSE06 levels in VASP, 4 runs (100 atoms): 165 to 238 s each on 16 vCPUs (AMD EPYC, Intel Xeon).", "r²SCAN optical spectrum in VASP, 4 runs (100 atoms): 398 to 748 s each on 16 vCPUs (AMD EPYC, Intel Xeon).", "r²SCAN response to a field in VASP, with no result: 75 s on 16 vCPUs (AMD EPYC)."]}